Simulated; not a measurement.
{"material": "amorphous SiO₂/largely crystalline HfO₂ with an oxide layer of 50% Sn and 50% Ti, at 10.9×10¹⁴ cations/cm²", "family": "thinner and thicker dipole layers between amorphous silica and largely crystalline hafnia", "design": {"dopant": "Ti", "codopant": "Sn", "share": 50, "cations": 12}, "added_cations_1e14_per_cm2": {"Sn": 5.44, "Ti": 5.44}, "method": "Learned potentials made this structure. NEP89 quenched the two films, and PET-MAD relaxed them, and then, with every mass set to 25 u, melted the middle of the stack at 5000 K, held it at 3200 K for 4.5 ps, cooled it to 1400 K in 9 ps and then to 100 K, and relaxed it. r²SCAN at 500 eV (PAW, Γ point, dipole correction) then relaxed it for up to 12 steps, towards 0.12 eV/Å. Atoms tagged 0 stayed where the potentials put them, and those tagged 2 moved as one body. The undoped stacks' and crystalline oxides' values were calculated beforehand in the DFT code, with the same PAW files. A threshold shift is the vacuum step of a blank, which is the same stack with a layer of HfO₂, less this stack's. The blank's layer has as many cations as this one. What HSE06 adds to the blank is taken from a blank with eight. No cell was tested for whether bonds still join the silica to the hafnia.", "check_against_measurements": "At this dose the method failed its check. With La, Al and Y, mean shifts from the blank were 0.37 V off, where predicting no shift gives 0.29, though the three came out in the measured order. From the stack with no layer, which wasn't the check's zero, they were 0.20 V off. The measured values were interpolated or scaled from other doses, and the other elements and quantities are unchecked at this one. No measured shift was compared for Sn. Measured with Ti alone, in other stacks: about +0.25 V for 1 nm of its oxide (Maeng et al., Applied Physics Letters 96, 082905, 2010).", "limits": "There is no silicon channel, gate metal or fixed charge, and the layer was put at the interface by hand. The potentials have no explicit long-range electrostatics. PET-MAD's energies favour large dipoles more than r²SCAN's do, so it probably exaggerates differences between layers. The slab's free faces can set its gap. The melt's height is fixed by an assumed volume for each oxide, which the added thickness mostly repeats.", "note": "This is one small glass. Its step scatters from glass to glass by 0.6 to 1.2 V, depending on the layer, so only the mean of many is a prediction. A state's shares are as the DFT code divides it among the atoms, and another division would give other shares.", "zero_of_the_shifts": "The blank only adds HfO₂ to HfO₂, which should shift nothing, yet its vacuum step lies 0.41 ± 0.05 V from that of the stack with no layer, for an unknown cause. So the zero of these shifts is unsure by about that much, and those from the blank were mostly more negative than the measured ones. This layer's mean shift is negative from the blank and positive from the stack with no layer, so the calculation doesn't show which way it moves a threshold.", "threshold_shift_of_all_cells_V": {"mean": -0.137, "standard_error": 0.065, "cells": 120, "mean_from_the_stack_with_no_layer": 0.294}, "r2SCAN": {"vacuum_step_hafnia_less_silica_eV": -0.615, "slab_gap_eV": 1.642, "highest_filled_state_shares": {"O": 0.96, "Si": 0.0, "Hf": 0.04, "Ti": 0.0, "Sn": 0.0}, "lowest_empty_state_shares": {"O": 0.5, "Si": 0.01, "Hf": 0.03, "Ti": 0.13, "Sn": 0.33}, "threshold_shift_V": -1.932, "largest_force_left_eV_per_angstrom": 0.096, "dopants": {"Sn": {"effective_coordination_number": 5.01, "oxygen_bond_angstrom": 2.034, "share_of_its_oxygens_on_Si": 0.38, "share_of_its_oxygens_on_Hf": 0.38}, "Ti": {"effective_coordination_number": 4.79, "oxygen_bond_angstrom": 1.905, "share_of_its_oxygens_on_Si": 0.33, "share_of_its_oxygens_on_Hf": 0.46}}, "Si_O_Si_bridges": 39, "oxygens_on_one_Si": 19, "O_O_bonds": 0}, "structure_from_the_learned_potentials": {"cell_angstrom": [10.5, 10.5, 30.0], "elements": "O O Si O O O O Si Si O O Si O O O Si O O Si Si Si O O Si O O O Si O O Si Si O O O O O Si Si O O O Si Si O O Si O O Si O O O O O O O O O Si O Si Si O O O O Si Si O O Si Hf O O O Hf Hf O O O Hf O Hf O Hf Hf O O Hf Hf O O O O Hf O O O O Hf Hf O Hf Hf O O O O O O O O O Hf Hf Hf Hf O O O O O Hf O O Hf O O O O Hf O O O Hf Hf O O O Hf O O O O Ti O Sn O O O O O O O O Ti Sn Ti O O O O Ti Sn Ti Sn O O Ti O O O O O Sn O O Sn O", "tags": "100010111010110001101101111100110011101101010001000101011110010100001000112212121111212222222122211212122112112211121222122111111112122211221221111111111111111111111111111111111111", "positions_angstrom": [[0.026, 10.192, 10.947], [0.514, 7.755, 7.944], [7.578, 5.099, 5.983], [5.448, 2.96, 7.337], [2.736, 5.745, 11.924], [6.96, 9.418, 5.766], [9.045, 7.804, 10.491], [9.305, 6.272, 10.888], [2.554, 0.594, 9.354], [1.35, 4.02, 5.398], [1.6, 8.212, 11.623], [0.034, 3.964, 6.383], [1.194, 1.501, 9.469], [3.993, 7.766, 10.932], [3.249, 5.728, 5.629], [6.077, 6.374, 8.236], [7.47, 6.648, 5.409], [9.929, 5.686, 9.574], [10.2, 1.051, 10.015], [3.808, 7.034, 6.393], [5.13, 2.956, 10.92], [9.497, 2.05, 11.107], [5.039, 7.69, 5.564], [8.8, 6.996, 18.122], [1.706, 3.244, 13.304], [6.19, 1.965, 10.174], [8.293, 10.428, 13.132], [6.457, 5.948, 11.454], [6.71, 7.757, 7.67], [0.316, 5.029, 7.574], [6.485, 0.434, 9.706], [1.466, 9.828, 11.729], [4.504, 6.445, 7.767], [2.979, 3.756, 7.47], [1.556, 2.219, 18.938], [2.682, 0.019, 10.885], [7.986, 5.496, 11.284], [4.164, 3.02, 8.294], [1.382, 5.212, 16.782], [7.842, 10.492, 10.44], [4.05, 3.232, 5.146], [1.915, 6.461, 9.551], [5.555, 2.891, 5.731], [10.12, 6.883, 13.575], [9.461, 0.794, 8.577], [3.743, 1.508, 8.702], [9.966, 0.881, 7.047], [5.367, 9.844, 10.166], [0.534, 10.145, 6.735], [2.902, 4.169, 5.878], [2.411, 9.718, 8.474], [6.434, 5.846, 13.23], [6.595, 4.036, 5.218], [5.856, 4.248, 11.69], [0.008, 2.388, 6.77], [4.895, 9.745, 12.748], [5.891, 7.676, 15.491], [6.02, 6.164, 9.854], [9.821, 8.48, 13.244], [0.559, 6.25, 8.585], [9.084, 4.483, 5.817], [5.099, 8.84, 11.414], [1.488, 8.949, 7.388], [4.36, 3.743, 9.722], [8.576, 0.774, 6.237], [6.12, 1.372, 5.555], [6.996, 5.216, 7.518], [7.029, 0.372, 6.492], [2.532, 7.021, 10.964], [2.605, 8.134, 6.502], [6.599, 0.377, 8.116], [6.583, 7.89, 6.045], [4.673, 0.098, 20.858], [4.469, 2.677, 17.195], [6.568, 5.62, 24.846], [1.65, 0.372, 23.04], [8.845, 4.025, 20.484], [2.76, 9.118, 23.322], [5.387, 6.562, 20.078], [9.426, 3.87, 22.842], [5.85, 9.163, 20.712], [3.761, 6.068, 19.312], [0.3, 4.466, 20.627], [2.136, 3.555, 20.3], [4.126, 2.122, 24.81], [5.56, 2.768, 19.011], [0.174, 0.368, 24.427], [4.18, 0.372, 22.846], [9.375, 2.121, 24.801], [2.763, 2.121, 23.331], [8.01, 5.619, 23.318], [9.373, 5.624, 24.797], [6.57, 9.114, 24.847], [1.667, 5.027, 18.418], [1.317, 2.12, 24.854], [5.425, 0.366, 24.431], [4.177, 3.868, 22.847], [10.46, 0.598, 20.194], [9.967, 1.38, 14.021], [6.896, 3.867, 23.039], [6.974, 7.501, 20.707], [5.424, 7.366, 24.424], [2.46, 5.628, 20.889], [5.424, 3.868, 24.432], [8.012, 2.118, 23.324], [2.861, 9.524, 21.117], [8.42, 3.608, 13.464], [1.647, 3.87, 23.041], [7.921, 5.664, 21.199], [8.306, 9.069, 21.236], [9.424, 7.368, 22.835], [6.896, 0.368, 23.037], [10.357, 4.808, 16.511], [1.977, 6.776, 16.561], [4.968, 1.071, 13.611], [0.172, 3.869, 24.43], [1.91, 0.32, 19.972], [2.76, 5.621, 23.324], [1.316, 5.622, 24.848], [9.428, 0.373, 22.839], [10.273, 6.107, 12.166], [4.174, 7.367, 22.84], [6.569, 2.116, 24.85], [10.445, 1.438, 17.953], [3.992, 3.999, 19.527], [3.357, 9.084, 16.652], [8.586, 0.341, 20.443], [8.255, 2.197, 21.128], [5.691, 1.772, 20.648], [3.93, 5.831, 14.6], [8.614, 0.437, 18.367], [0.172, 7.369, 24.422], [8.074, 6.287, 16.857], [1.643, 7.37, 23.03], [4.127, 9.117, 24.797], [8.01, 9.118, 23.316], [8.544, 4.189, 17.229], [7.143, 3.94, 18.82], [6.894, 7.368, 23.029], [1.318, 9.116, 24.847], [0.768, 6.325, 19.733], [9.376, 9.12, 24.792], [4.125, 5.622, 24.802], [6.631, 4.644, 15.535], [0.961, 6.432, 14.321], [6.612, 3.87, 13.562], [3.36, 1.053, 15.017], [4.456, 4.215, 15.943], [0.755, 1.62, 16.217], [4.289, 2.088, 11.976], [8.152, 2.359, 16.431], [9.306, 5.664, 18.977], [10.318, 7.651, 18.092], [5.845, 0.502, 15.543], [1.424, 10.425, 13.242], [6.478, 7.875, 11.702], [7.088, 6.413, 15.039], [2.241, 5.076, 13.676], [7.436, 0.749, 16.751], [2.27, 7.497, 19.095], [8.505, 10.026, 15.782], [7.765, 7.881, 18.914], [8.762, 6.564, 14.381], [1.286, 8.603, 17.153], [8.359, 9.099, 11.702], [8.662, 1.919, 12.765], [3.986, 7.314, 15.993], [6.078, 0.924, 18.033], [4.441, 5.801, 17.309], [9.704, 10.021, 14.492], [9.531, 3.111, 18.639], [1.18, 10.135, 18.147], [2.719, 1.876, 21.188], [2.346, 4.256, 15.854], [6.733, 1.969, 13.008], [1.514, 1.642, 14.408], [4.949, 3.18, 14.318], [3.725, 0.445, 18.924], [4.273, 0.568, 16.897], [0.498, 9.134, 15.687]]}, "structure_after_r2SCAN": {"cell_angstrom": [10.5, 10.5, 30.0], "elements": "O O Si O O O O Si Si O O Si O O O Si O O Si Si Si O O Si O O O Si O O Si Si O O O O O Si Si O O O Si Si O O Si O O Si O O O O O O O O O Si O Si Si O O O O Si Si O O Si Hf O O O Hf Hf O O O Hf O Hf O Hf Hf O O Hf Hf O O O O Hf O O O O Hf Hf O Hf Hf O O O O O O O O O Hf Hf Hf Hf O O O O O Hf O O Hf O O O O Hf O O O Hf Hf O O O Hf O O O O Ti O Sn O O O O O O O O Ti Sn Ti O O O O Ti Sn Ti Sn O O Ti O O O O O Sn O O Sn O", "tags": "100010111010110001101101111100110011101101010001000101011110010100001000112212121111212222222122211212122112112211121222122111111112122211221221111111111111111111111111111111111111", "positions_angstrom": [[0.042, 10.223, 10.932], [0.514, 7.755, 7.944], [7.578, 5.099, 5.983], [5.448, 2.96, 7.337], [2.768, 5.77, 11.87], [6.96, 9.418, 5.766], [9.048, 7.878, 10.452], [9.306, 6.345, 10.842], [2.554, 0.602, 9.337], [1.35, 4.02, 5.398], [1.621, 8.247, 11.616], [0.034, 3.964, 6.383], [1.201, 1.519, 9.44], [4.004, 7.808, 10.908], [3.249, 5.728, 5.629], [6.077, 6.374, 8.236], [7.47, 6.648, 5.409], [9.876, 5.725, 9.524], [10.215, 1.075, 9.998], [3.808, 7.034, 6.393], [5.15, 2.99, 10.886], [9.52, 2.087, 11.076], [5.039, 7.69, 5.564], [8.816, 7.241, 17.943], [1.708, 3.298, 13.233], [6.201, 2.002, 10.138], [8.265, 10.475, 13.108], [6.46, 5.985, 11.435], [6.71, 7.757, 7.67], [0.316, 5.029, 7.574], [6.489, 0.467, 9.698], [1.484, 9.864, 11.705], [4.504, 6.445, 7.767], [2.979, 3.756, 7.47], [1.58, 2.5, 18.826], [2.7, 0.044, 10.862], [8.007, 5.586, 11.315], [4.164, 3.02, 8.294], [1.394, 5.459, 16.626], [7.844, 10.544, 10.442], [4.05, 3.232, 5.146], [1.906, 6.475, 9.546], [5.555, 2.891, 5.731], [10.13, 6.936, 13.48], [9.461, 0.794, 8.577], [3.743, 1.508, 8.702], [9.966, 0.881, 7.047], [5.362, 9.895, 10.162], [0.534, 10.145, 6.735], [2.902, 4.169, 5.878], [2.411, 9.718, 8.474], [6.351, 5.893, 13.167], [6.595, 4.036, 5.218], [5.918, 4.262, 11.633], [0.008, 2.388, 6.77], [4.881, 9.787, 12.738], [5.893, 7.845, 15.271], [6.026, 6.189, 9.85], [9.837, 8.542, 13.216], [0.559, 6.25, 8.585], [9.084, 4.483, 5.817], [5.101, 8.887, 11.402], [1.488, 8.949, 7.388], [4.362, 3.771, 9.702], [8.576, 0.774, 6.237], [6.12, 1.372, 5.555], [6.996, 5.216, 7.518], [7.029, 0.372, 6.492], [2.544, 7.059, 10.94], [2.605, 8.134, 6.502], [6.599, 0.377, 8.116], [6.583, 7.89, 6.045], [4.756, 0.408, 20.677], [4.464, 2.904, 17.079], [6.641, 5.9, 24.657], [1.722, 0.652, 22.851], [8.865, 4.293, 20.319], [2.833, 9.398, 23.133], [5.332, 7.054, 19.878], [9.499, 4.15, 22.652], [6.103, 9.628, 20.47], [3.759, 6.398, 19.128], [0.324, 4.742, 20.447], [2.182, 3.863, 20.149], [4.199, 2.402, 24.621], [5.579, 3.089, 18.866], [0.246, 0.648, 24.238], [4.252, 0.652, 22.657], [9.447, 2.401, 24.612], [2.836, 2.401, 23.142], [8.083, 5.899, 23.129], [9.446, 5.904, 24.608], [6.642, 9.394, 24.657], [1.684, 5.31, 18.26], [1.39, 2.4, 24.665], [5.497, 0.646, 24.242], [4.249, 4.148, 22.658], [10.486, 0.851, 20.038], [9.976, 1.405, 13.97], [6.968, 4.147, 22.85], [7.012, 7.8, 20.537], [5.496, 7.646, 24.235], [2.471, 5.949, 20.698], [5.497, 4.147, 24.243], [8.085, 2.398, 23.135], [2.963, 9.788, 20.946], [8.442, 3.646, 13.419], [1.719, 4.149, 22.852], [7.938, 5.951, 20.997], [8.456, 9.266, 21.06], [9.496, 7.648, 22.646], [6.969, 0.648, 22.848], [10.368, 5.04, 16.373], [2.015, 7.009, 16.398], [4.976, 1.131, 13.568], [0.244, 4.149, 24.24], [1.944, 0.608, 19.897], [2.833, 5.901, 23.135], [1.388, 5.902, 24.659], [9.5, 0.653, 22.65], [10.337, 6.183, 12.065], [4.247, 7.647, 22.651], [6.642, 2.396, 24.661], [10.486, 1.691, 17.869], [4.026, 4.341, 19.359], [3.427, 9.27, 16.579], [8.608, 0.572, 20.337], [8.276, 2.461, 20.945], [5.643, 2.154, 20.519], [3.924, 5.991, 14.468], [8.648, 0.668, 18.263], [0.244, 7.649, 24.232], [8.098, 6.524, 16.678], [1.716, 7.65, 22.84], [4.199, 9.397, 24.608], [8.083, 9.398, 23.127], [8.555, 4.399, 17.056], [7.168, 4.236, 18.645], [6.967, 7.648, 22.84], [1.391, 9.396, 24.657], [0.748, 6.59, 19.563], [9.448, 9.4, 24.603], [4.197, 5.902, 24.613], [6.663, 4.784, 15.478], [0.948, 6.476, 14.25], [6.632, 3.931, 13.5], [3.368, 1.174, 14.959], [4.474, 4.43, 15.831], [0.783, 1.871, 16.136], [4.296, 2.139, 11.943], [8.201, 2.527, 16.299], [9.323, 5.918, 18.802], [10.328, 7.901, 17.938], [5.862, 0.647, 15.482], [1.478, 10.479, 13.199], [6.49, 7.942, 11.678], [7.086, 6.55, 14.93], [2.239, 5.125, 13.611], [7.497, 0.933, 16.707], [2.23, 7.81, 18.888], [8.471, 10.113, 15.755], [7.768, 8.117, 18.722], [8.728, 6.568, 14.178], [1.383, 8.835, 17.127], [8.347, 9.143, 11.688], [8.664, 1.954, 12.724], [3.996, 7.525, 15.804], [6.112, 1.202, 17.946], [4.48, 6.052, 17.148], [9.693, 10.074, 14.488], [9.538, 3.361, 18.488], [1.253, 10.39, 18.046], [2.778, 2.173, 21.02], [2.36, 4.452, 15.747], [6.741, 2.022, 12.972], [1.51, 1.699, 14.334], [4.981, 3.305, 14.256], [3.746, 0.705, 18.786], [4.317, 0.786, 16.817], [0.551, 9.358, 15.622]]}, "run_times": ["melt and quench of 2 cells with the learned potential PET-MAD, 64 runs (180 atoms): 2,502 to 6,397 s each on 4 vCPUs (AMD EPYC, Intel Xeon).", "r²SCAN relaxation, 127 runs (180 atoms): 124 to 801 s each on 16 vCPUs (AMD EPYC, Intel Xeon).", "HSE06 single point, 4 runs (180 atoms): 538 to 1,555 s each on 16 vCPUs (AMD EPYC, Intel Xeon)."]}